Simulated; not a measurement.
{"material": "amorphous Nb₀.₆Zr₀.₄O₁.₆₇N₀.₄₂ on 4H-SiC", "family": "amorphous insulators on GaN and silicon carbide", "design": {"channel": "4H-SiC", "host": "Nb", "guest": "Zr", "share": 0.4, "nitrogen": 0.2}, "what": "one cell of amorphous Nb₀.₆Zr₀.₄O₁.₆₇N₀.₄₂", "formula": "Nb20Zr13N14O55", "method": "Quenched from the melt with the learned potential PET-MAD, which also gave the vibrations, and relaxed with its cell in r²SCAN (our DFT code). The gap with vibrations is from one snapshot, so its difference from the gap at rest is noisy. A gap is at Γ. It passes over one filled level for every 20 anions, and up to as many empty ones that are spread over fewer than ten atoms. The optical permittivity is from r²SCAN in VASP.", "check_against_measurements": {"summary": "Barriers for holes were compared with 18 photoemission values from three groups, mostly of simple oxides on GaN. A change of insulator within one group's values was 0.63 eV off, against 1.03 eV for predicting no change, but among the metal oxides alone it was hardly better than predicting no change. Barriers for electrons failed the same check (1.6 eV off, no better than no change), and oxynitrides, the interface's own dipole and the other properties are unchecked.", "properties": {"barrier for holes": {"bar": "missed, with an error in a change of 0.63 eV, where 0.5 was allowed and predicting no change gives 1.03", "least_change_taken_as_resolved": "0.65 eV"}}, "failed": {"barrier for electrons": "an error in a change of 1.63 eV, against a bar of 0.50 and 1.60 for predicting no change"}}, "known_limit": "Against 12 measured cases on GaN and SiC, ten of this method's conduction edges were within about 0.8 eV, as often high as low. MgO's was about 3 eV too low, and that of an oxide of Al and Ti 1.5 eV too high. So a change in the barrier for electrons between insulators was no better than predicting none.", "caveats": ["By our own rule, a cell is partly crystallised if its cations' strongest Bragg peak is over half a perfect crystal's. Glassy ones have 0.15 to 0.4 of it, and some lie between.", "The hybrid's gaps of these glasses can miss those of real films by about 2 eV either way. Silica's is 9.9 eV against a measured 8.9 (Afanas'ev and Stesmans, 2000), and MgO's barriers on GaN are 2.3 eV for holes and 0.1 for electrons, against a measured 1.2 and 2.8 (Supardan and colleagues, 2019)."], "quench_ps": 13.8, "partly_crystallised": false, "gap_ev": {"r2scan": 2.772, "hse06": 3.595, "dielectric_dependent_pbe0": 3.951, "dielectric_dependent_pbe0_with_vibrations": 3.875}, "cations": {"Nb": {"anions_around": 5.45, "median_bond_angstrom": 1.983}, "Zr": {"anions_around": 6.692, "median_bond_angstrom": 2.174}}, "largest_force_left_ev_angstrom": 0.357, "structure_from_learned_potential": {"lattice_angstrom": [[11.681, 0.0, 0.0], [0.0, 11.681, 0.0], [0.0, 0.0, 11.681]], "sites_fractional": [["O", 0.5501, 0.2776, 0.2779], ["Nb", 0.1055, 0.7823, 0.9369], ["Nb", 0.4539, 0.6992, 0.1812], ["Nb", 0.6181, 0.4845, 0.58], ["O", 0.1158, 0.0357, 0.462], ["O", 0.8816, 0.0123, 0.8244], ["O", 0.3643, 0.8284, 0.2014], ["Nb", 0.7899, 0.4384, 0.2947], ["Nb", 0.071, 0.858, 0.5203], ["Zr", 0.4305, 0.1658, 0.2206], ["O", 0.745, 0.5114, 0.4399], ["N", 0.7817, 0.7621, 0.0348], ["Nb", 0.831, 0.0409, 0.6818], ["Zr", 0.8389, 0.2629, 0.5459], ["O", 0.3099, 0.6953, 0.5462], ["O", 0.9461, 0.7094, 0.2051], ["O", 0.7323, 0.1649, 0.6736], ["O", 0.9759, 0.1521, 0.0256], ["Nb", 0.5129, 0.4607, 0.0214], ["O", 0.7351, 0.3724, 0.637], ["Zr", 0.6381, 0.9557, 0.1355], ["Nb", 0.2217, 0.6243, 0.4069], ["O", 0.7782, 0.2553, 0.8943], ["O", 0.221, 0.037, 0.0627], ["N", 0.3704, 0.1193, 0.3911], ["O", 0.7649, 0.3107, 0.1855], ["O", 0.9409, 0.4573, 0.3096], ["O", 0.6171, 0.568, 0.9849], ["O", 0.0791, 0.1518, 0.2355], ["Nb", 0.4337, 0.039, 0.7205], ["N", 0.2551, 0.8141, 0.8738], ["O", 0.3035, 0.6281, 0.7537], ["Zr", 0.0659, 0.3792, 0.4369], ["N", 0.1659, 0.8747, 0.6489], ["O", 0.5277, 0.4283, 0.4621], ["N", 0.4757, 0.5064, 0.1862], ["N", 0.1515, 0.7851, 0.4016], ["Nb", 0.7849, 0.7247, 0.1908], ["O", 0.9649, 0.7785, 0.8491], ["O", 0.5666, 0.9139, 0.9834], ["N", 0.598, 0.764, 0.1677], ["O", 0.9307, 0.929, 0.4485], ["Zr", 0.8077, 0.1776, 0.0395], ["O", 0.5574, 0.7022, 0.7969], ["O", 0.941, 0.4152, 0.5512], ["O", 0.551, 0.4298, 0.7121], ["Nb", 0.2404, 0.1366, 0.5065], ["O", 0.8115, 0.7223, 0.4058], ["O", 0.0006, 0.9141, 0.0115], ["Nb", 0.4891, 0.0185, 0.4378], ["O", 0.5793, 0.3352, 0.9525], ["N", 0.1464, 0.6278, 0.9567], ["Zr", 0.9716, 0.0784, 0.3563], ["N", 0.1879, 0.2827, 0.5075], ["O", 0.3748, 0.4811, 0.945], ["O", 0.7375, 0.3051, 0.4042], ["O", 0.3057, 0.4807, 0.3976], ["N", 0.3105, 0.106, 0.6544], ["O", 0.4349, 0.6654, 0.3582], ["Nb", 0.7069, 0.1792, 0.3015], ["N", 0.5369, 0.1551, 0.8086], ["O", 0.3351, 0.3092, 0.2513], ["O", 0.6038, 0.8386, 0.4977], ["O", 0.2028, 0.6333, 0.2504], ["O", 0.086, 0.5585, 0.4596], ["Nb", 0.4552, 0.749, 0.4895], ["Zr", 0.6576, 0.7604, 0.6778], ["Zr", 0.6483, 0.2917, 0.7867], ["Zr", 0.3395, 0.8971, 0.0367], ["N", 0.5905, 0.0498, 0.307], ["O", 0.7431, 0.5645, 0.2062], ["Nb", 0.8561, 0.8734, 0.9305], ["O", 0.9766, 0.7353, 0.5727], ["O", 0.9609, 0.2437, 0.4124], ["Nb", 0.4335, 0.4149, 0.3151], ["O", 0.7723, 0.9045, 0.6152], ["Nb", 0.4968, 0.1229, 0.9669], ["O", 0.7846, 0.098, 0.4337], ["O", 0.5498, 0.6402, 0.5776], ["Nb", 0.2911, 0.7926, 0.7029], ["O", 0.76, 0.6231, 0.6381], ["O", 0.3897, 0.0146, 0.8945], ["Nb", 0.3017, 0.6284, 0.9115], ["N", 0.4311, 0.8702, 0.6712], ["O", 0.7281, 0.83, 0.8274], ["O", 0.8301, 0.1091, 0.2227], ["O", 0.9415, 0.1259, 0.6093], ["O", 0.4492, 0.0164, 0.1226], ["O", 0.1801, 0.82, 0.0872], ["Zr", 0.0973, 0.7802, 0.2318], ["O", 0.3967, 0.8874, 0.4257], ["O", 0.7818, 0.9989, 0.026], ["O", 0.7635, 0.8833, 0.2521], ["Zr", 0.884, 0.6016, 0.5188], ["Zr", 0.6068, 0.7461, 0.9527], ["Nb", 0.0726, 0.0524, 0.1093], ["N", 0.418, 0.7117, 0.0143], ["O", 0.5374, 0.0646, 0.5817], ["O", 0.6275, 0.1347, 0.084], ["O", 0.406, 0.2218, 0.0471], ["O", 0.0303, 0.9454, 0.2363], ["Zr", 0.7649, 0.8823, 0.4293]]}, "structure_after_r2scan": {"lattice_angstrom": [[11.127, 0.052, -0.249], [0.052, 11.965, 0.077], [-0.249, 0.077, 11.585]], "sites_fractional": [["O", 0.5306, 0.2754, 0.2941], ["Nb", 0.1056, 0.8327, 0.9212], ["Nb", 0.4431, 0.6682, 0.1856], ["Nb", 0.6342, 0.4892, 0.58], ["O", 0.1086, 0.0383, 0.4622], ["O", 0.8135, 0.0098, 0.8094], ["O", 0.3526, 0.8185, 0.1837], ["Nb", 0.8149, 0.4291, 0.2901], ["Nb", 0.0712, 0.8722, 0.4992], ["Zr", 0.3923, 0.1608, 0.2289], ["O", 0.7719, 0.5049, 0.4329], ["N", 0.793, 0.7486, 0.0322], ["Nb", 0.7856, 0.0412, 0.6587], ["Zr", 0.8585, 0.2665, 0.5503], ["O", 0.3084, 0.6937, 0.5462], ["O", 0.9689, 0.7428, 0.2052], ["O", 0.7264, 0.1947, 0.6573], ["O", 0.9906, 0.1232, 0.9769], ["Nb", 0.4639, 0.4245, 0.0255], ["O", 0.7621, 0.3912, 0.6442], ["Zr", 0.6434, 0.9792, 0.1505], ["Nb", 0.2195, 0.6384, 0.3976], ["O", 0.7814, 0.2734, 0.9173], ["O", 0.2309, 0.1341, 0.1332], ["N", 0.3665, 0.1143, 0.4076], ["O", 0.7645, 0.2994, 0.1957], ["O", 0.9757, 0.4265, 0.3008], ["O", 0.5876, 0.518, 0.0061], ["O", 0.9847, 0.1664, 0.185], ["Nb", 0.4736, 0.0184, 0.7339], ["N", 0.2745, 0.8226, 0.8668], ["O", 0.2707, 0.6325, 0.7608], ["Zr", 0.1022, 0.3836, 0.4441], ["N", 0.1704, 0.8692, 0.6366], ["O", 0.531, 0.4413, 0.4574], ["N", 0.4368, 0.4894, 0.1918], ["N", 0.152, 0.795, 0.3843], ["Nb", 0.8012, 0.7135, 0.1953], ["O", 0.9567, 0.8233, 0.8323], ["O", 0.5693, 0.8713, 0.0324], ["N", 0.6012, 0.6896, 0.1789], ["O", 0.9185, 0.9388, 0.4157], ["Zr", 0.8343, 0.174, 0.0522], ["O", 0.5961, 0.641, 0.8144], ["O", 0.9709, 0.4133, 0.5544], ["O", 0.5544, 0.4303, 0.6984], ["Nb", 0.2452, 0.1244, 0.5241], ["O", 0.8202, 0.6905, 0.3773], ["O", 0.9941, 0.9002, 0.0308], ["Nb", 0.4965, 0.0109, 0.4474], ["O", 0.5242, 0.3183, 0.909], ["N", 0.1316, 0.6933, 0.9901], ["Zr", 0.9593, 0.0905, 0.3417], ["N", 0.2076, 0.2699, 0.5339], ["O", 0.324, 0.4851, 0.955], ["O", 0.7422, 0.315, 0.4099], ["O", 0.2726, 0.4752, 0.4054], ["N", 0.3423, 0.0756, 0.6614], ["O", 0.4121, 0.6649, 0.3604], ["Nb", 0.6883, 0.1926, 0.314], ["N", 0.5669, 0.1419, 0.8098], ["O", 0.3, 0.3008, 0.2817], ["O", 0.5948, 0.8482, 0.444], ["O", 0.208, 0.6464, 0.2372], ["O", 0.0804, 0.5737, 0.4592], ["Nb", 0.4578, 0.7575, 0.4868], ["Zr", 0.653, 0.7446, 0.7012], ["Zr", 0.6613, 0.2981, 0.7849], ["Zr", 0.3827, 0.8861, 0.0227], ["N", 0.5702, 0.0571, 0.3069], ["O", 0.7918, 0.5502, 0.1902], ["Nb", 0.8347, 0.8794, 0.9341], ["O", 0.9516, 0.7619, 0.539], ["O", 0.9857, 0.2386, 0.421], ["Nb", 0.4121, 0.4066, 0.3286], ["O", 0.7605, 0.8834, 0.6127], ["Nb", 0.4972, 0.1549, 0.9628], ["O", 0.7825, 0.1196, 0.4412], ["O", 0.5606, 0.6474, 0.5678], ["Nb", 0.2993, 0.7855, 0.7003], ["O", 0.7724, 0.6229, 0.6318], ["O", 0.4091, 0.0206, 0.8942], ["Nb", 0.2784, 0.6418, 0.9222], ["N", 0.4666, 0.8372, 0.6742], ["O", 0.6872, 0.832, 0.8476], ["O", 0.7854, 0.0903, 0.226], ["O", 0.9275, 0.1065, 0.6195], ["O", 0.4524, 0.0383, 0.1065], ["O", 0.1998, 0.928, 0.0483], ["Zr", 0.1312, 0.8074, 0.1994], ["O", 0.3771, 0.8958, 0.4472], ["O", 0.7891, 0.9985, 0.0337], ["O", 0.7408, 0.8618, 0.2539], ["Zr", 0.9019, 0.5924, 0.5177], ["Zr", 0.6133, 0.7018, 0.9746], ["Nb", 0.0903, 0.0625, 0.0975], ["N", 0.4186, 0.6976, 0.0098], ["O", 0.5852, 0.0365, 0.5925], ["O", 0.6384, 0.1423, 0.0569], ["O", 0.4248, 0.2623, 0.0766], ["O", 0.0693, 0.973, 0.2386], ["Zr", 0.7841, 0.8376, 0.4389]]}, "run_times": ["r²SCAN and HSE06 on the channel's crystal in our DFT code (8 atoms): 8 s on 16 vCPUs (Intel Xeon).", "melt, quench and vibrations of the glass with PET-MAD, 6 runs (102 atoms): 4,141 to 4,294 s each on 4 vCPUs (AMD EPYC).", "r²SCAN relaxation of the glass in our DFT code, 6 runs (102 atoms): 240 to 1,020 s each on 16 vCPUs (Intel Xeon).", "levels of the glass in our DFT code, once with HSE06 and twice with dielectric-dependent PBE0, 6 runs (102 atoms): 253 to 1,214 s each on 16 vCPUs (AMD EPYC, Intel Xeon).", "melt and quench of the insulator on the channel with PET-MAD, 10 runs (272 atoms): 1,066 to 2,393 s each on 16 vCPUs (AMD EPYC, Intel Xeon).", "r²SCAN relaxation of the stack in our DFT code, 10 runs (368 atoms): 177 to 637 s each on 16 vCPUs (AMD EPYC, Intel Xeon)."]}